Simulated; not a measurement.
{"material": "amorphous Ti₅₀Nb₃₀Ge₂₀ oxide", "family": "optical oxide films and glasses", "design": {"base": "Ti", "second": "Nb", "second_percent": 30, "third": "Ge", "third_percent": 20, "fourth": null, "fourth_percent": 0}, "nominal_atomic_percent": {"Ge": 6.35, "Nb": 9.52, "O": 68.25, "Ti": 15.87}, "method": "One cell of this glass, which learned potentials quenched from the melt and DFT then relaxed. One cell's values scatter about the glass's. Springs kept the hot anions from pairing. So fast a quench leaves more disorder than a real glass has, and the composition may really crystallise or unmix. VASP then calculated the cells in r²SCAN+rVV10 at one k-point, without spin. A cell counts as relaxed if no force is over 0.15 eV/Å. A learned potential proposes how the ions follow a strain or a field, and directions in which it slides are pinned. That can leave one cell's modulus a fifth too high. The moduli are Voigt's averages, an upper bound. Neighbours are counted within 1.32 times the cation's usual distance to its three nearest anions, and their means are over the cations. The mean bond length averages each kind of bond's median. The formation energy is from the elements' crystals and molecules, whose runs had their own cutoff and k-meshes, with no correction. The electrons' responses are plain r²SCAN's. The spectrum is of independent electrons on a finer mesh, with the empty bands raised by HSE06's shift. Tauc's line is fitted where α is 30,000 to 200,000 per cm, and no gap is given where it ends well below the cells' lowest transitions. The index is at 633 nm, from ε∞ in a finite field, with that spectrum's dispersion.", "check_against_measurements": {"summary": "Against measurements on dense films and bulk glasses of oxides and oxynitrides, this method's mean error, and its root-mean-square error in a change, were: density 1% low and 5% (45 cases); Young's modulus 18% low and 21% (29 cases); index 1% high and 3% (34 cases); dielectric constant κ 3% low and 37% (76 cases); Tauc gap 13% low and 23% (31 cases, and 1 with no value). Over amorphous materials of all sorts, they were 1% high and 2% for 50 bond lengths, and 1% high and 13% for 53 coordination numbers. No formation energy or thermal conductivity was compared.", "properties": {"density": {"bar": "met", "least_change_taken_as_resolved": "12%"}, "Young's modulus": {"bar": "missed, with an error in a change of 21% (23% among films), against a bar of 11% and 64% for predicting no change", "least_change_taken_as_resolved": "26%"}, "refractive index": {"bar": "missed, with an error in a change of 4.1% among films, against a bar of 3.5% and 19% for predicting no change", "least_change_taken_as_resolved": "7%"}, "dielectric constant κ": {"bar": "missed, with an error in a change of 37% (45% among films), against a bar of 15% and 90% for predicting no change", "least_change_taken_as_resolved": "57%"}, "Tauc gap": {"bar": "missed, with an error in a change of 23%, against a bar of 9% and 39% for predicting no change", "least_change_taken_as_resolved": "26%"}, "mean bond length": {"bar": "missed, with an error in a change of 2.7% among films, against a bar of 2% and 22% for predicting no change", "least_change_taken_as_resolved": "4%"}, "mean coordination number": {"bar": "missed, with an error in a change of 13% (15% among films), against a bar of 10% and 69% for predicting no change", "least_change_taken_as_resolved": "17%"}}}, "atoms_in_the_cell": {"Ge": 7, "Nb": 8, "O": 66, "Ti": 16}, "density_g_per_cm3": 4.189, "youngs_modulus_gpa": 91.664, "mean_coordination": 5.355, "mean_bond_length_angstrom": 1.919, "formation_energy_ev_per_atom": -2.821, "static_dielectric_constant": 21.42, "refractive_index": 2.21, "tauc_gap_ev": 4.277, "bulk_modulus_gpa": 84.712, "shear_modulus_gpa": 34.73, "electronic_dielectric_constant": 4.63, "hse06_gap_between_levels_at_gamma_ev": 4.287, "failures": [], "structure_from_the_learned_potential": {"cubic_cell_side_angstrom": 10.677, "positions_angstrom": {"Ge": [[10.359, 1.073, 10.05], [4.454, 9.087, 9.635], [0.232, 6.964, 7.869], [8.098, 9.814, 0.363], [8.07, 4.149, 0.822], [5.893, 7.362, 5.15], [1.616, 8.001, 10.467]], "Nb": [[9.672, 0.57, 2.883], [10.212, 7.971, 2.644], [8.781, 1.753, 6.146], [1.352, 0.293, 7.185], [1.379, 5.985, 4.953], [9.323, 4.622, 3.732], [1.918, 0.088, 1.989], [3.217, 3.087, 6.99]], "O": [[6.081, 7.019, 3.486], [1.597, 7.061, 6.679], [0.087, 1.76, 6.461], [8.605, 4.895, 7.287], [5.083, 9.022, 7.966], [5.225, 5.436, 10.264], [8.709, 4.938, 10.021], [2.522, 3.948, 1.3], [5.085, 4.166, 3.956], [9.401, 3.91, 1.941], [3.553, 3.969, 9.054], [7.541, 4.706, 4.065], [2.994, 2.618, 3.818], [6.39, 5.848, 6.006], [5.344, 2.301, 10.484], [0.412, 8.075, 9.156], [8.177, 1.439, 2.313], [7.232, 5.872, 1.23], [4.672, 2.396, 5.851], [6.626, 3.624, 1.814], [4.351, 5.391, 1.927], [5.372, 1.442, 2.923], [1.771, 3.962, 6.214], [6.638, 0.01, 0.71], [7.936, 8.216, 10.398], [7.059, 8.343, 6.112], [8.028, 10.649, 6.733], [3.165, 10.636, 3.363], [4.025, 6.603, 8.063], [6.082, 0.873, 8.126], [6.74, 6.485, 8.613], [9.704, 2.913, 4.676], [9.374, 7.548, 7.153], [8.89, 0.126, 9.819], [0.712, 1.497, 3.329], [7.233, 2.572, 5.578], [2.276, 9.309, 0.883], [7.822, 2.563, 10.612], [2.384, 6.43, 0.011], [9.362, 6.354, 2.772], [0.809, 0.236, 8.994], [2.673, 9.741, 6.883], [4.299, 7.864, 5.601], [2.609, 1.424, 0.802], [0.486, 9.768, 2.953], [6.259, 3.697, 8.125], [9.173, 0.28, 4.677], [1.102, 4.305, 3.72], [4.392, 4.57, 6.665], [2.84, 1.667, 8.281], [3.079, 5.684, 4.301], [5.285, 10.622, 5.419], [0.067, 0.733, 1.043], [8.568, 2.379, 7.962], [5.298, 8.087, 0.081], [1.032, 7.313, 3.732], [9.22, 8.398, 4.392], [0.271, 7.745, 0.981], [4.247, 0.044, 10.053], [10.182, 5.59, 5.198], [0.27, 5.299, 8.367], [2.858, 8.536, 9.189], [0.066, 9.754, 6.5], [8.914, 9.555, 1.939], [10.553, 2.753, 9.651], [2.367, 1.47, 5.823]], "Ti": [[3.651, 1.698, 10.03], [5.057, 5.176, 8.453], [6.44, 1.71, 1.447], [1.084, 2.592, 4.782], [4.259, 1.131, 4.302], [6.008, 5.308, 2.693], [3.078, 4.26, 3.058], [9.104, 9.204, 5.896], [9.634, 4.073, 8.744], [6.815, 2.28, 9.017], [6.66, 6.904, 10.454], [5.875, 3.896, 5.54], [3.39, 8.014, 7.152], [6.153, 10.203, 6.892], [3.42, 5.027, 0.193], [7.816, 6.41, 7.142]]}}, "structure_relaxed_by_dft": {"cubic_cell_side_angstrom": 10.68, "positions_angstrom": {"Ge": [[10.357, 1.078, 10.063], [4.461, 9.077, 9.638], [0.232, 6.994, 7.88], [8.086, 9.804, 0.356], [8.064, 4.143, 0.819], [5.9, 7.376, 5.146], [1.617, 8.01, 10.48]], "Nb": [[9.658, 0.558, 2.882], [10.211, 7.969, 2.655], [8.801, 1.749, 6.155], [1.363, 0.302, 7.198], [1.385, 5.99, 4.975], [9.348, 4.613, 3.714], [1.918, 0.087, 2.016], [3.206, 3.097, 7.0]], "O": [[6.085, 7.008, 3.483], [1.605, 7.086, 6.694], [0.097, 1.783, 6.494], [8.614, 4.881, 7.28], [5.101, 9.019, 7.966], [5.251, 5.414, 10.253], [8.68, 4.934, 10.002], [2.52, 3.945, 1.277], [5.094, 4.172, 3.965], [9.409, 3.9, 1.929], [3.554, 3.979, 9.039], [7.571, 4.707, 4.046], [2.99, 2.628, 3.824], [6.395, 5.855, 6.005], [5.329, 2.303, 10.502], [0.389, 8.095, 9.181], [8.171, 1.434, 2.315], [7.235, 5.859, 1.233], [4.675, 2.402, 5.86], [6.621, 3.612, 1.824], [4.36, 5.376, 1.912], [5.37, 1.449, 2.927], [1.775, 3.981, 6.198], [6.623, 0.005, 0.686], [7.95, 8.201, 10.393], [7.059, 8.364, 6.102], [8.029, 10.65, 6.751], [3.162, 10.642, 3.39], [4.041, 6.611, 8.055], [6.064, 0.878, 8.127], [6.752, 6.478, 8.597], [9.715, 2.914, 4.691], [9.373, 7.555, 7.147], [8.89, 0.122, 9.825], [0.714, 1.47, 3.354], [7.254, 2.591, 5.605], [2.273, 9.322, 0.893], [7.813, 2.546, 10.621], [2.407, 6.435, 0.002], [9.366, 6.348, 2.784], [0.805, 0.239, 9.005], [2.69, 9.758, 6.882], [4.297, 7.869, 5.596], [2.619, 1.416, 0.817], [0.48, 9.763, 2.955], [6.259, 3.687, 8.109], [9.164, 0.297, 4.693], [1.089, 4.297, 3.712], [4.391, 4.578, 6.661], [2.821, 1.677, 8.288], [3.068, 5.681, 4.263], [5.288, 10.641, 5.421], [0.061, 0.756, 1.062], [8.566, 2.367, 7.98], [5.313, 8.064, 0.072], [1.02, 7.323, 3.761], [9.212, 8.417, 4.385], [0.288, 7.723, 1.003], [4.238, 0.033, 10.043], [10.208, 5.588, 5.206], [0.267, 5.322, 8.377], [2.858, 8.533, 9.188], [0.065, 9.774, 6.502], [8.902, 9.558, 1.94], [10.544, 2.764, 9.66], [2.374, 1.487, 5.836]], "Ti": [[3.649, 1.689, 10.043], [5.076, 5.19, 8.432], [6.432, 1.704, 1.443], [1.078, 2.601, 4.778], [4.262, 1.137, 4.314], [6.011, 5.295, 2.698], [3.07, 4.26, 3.036], [9.103, 9.215, 5.901], [9.643, 4.083, 8.741], [6.83, 2.277, 9.009], [6.674, 6.88, 10.446], [5.876, 3.888, 5.553], [3.393, 8.032, 7.15], [6.155, 10.215, 6.898], [3.437, 5.027, 0.175], [7.832, 6.401, 7.128]]}}, "run_times": ["melt and quench on the learned potential PET-MAD-S 1.6 (with VASP's single points, to correct its pressure), 6 runs (97 to 104 atoms): 7,433 to 8,000 s each on 4 vCPUs (AMD EPYC).", "r²SCAN+rVV10 relaxation in VASP, 6 runs (97 to 104 atoms): 810 to 5,055 s each on 16 vCPUs (AMD EPYC).", "r²SCAN response to a field in VASP, 4 runs (97 to 104 atoms): 2,277 to 3,550 s each on 16 vCPUs (AMD EPYC).", "r²SCAN+rVV10 force constants in VASP, 4 runs (97 to 104 atoms): 1,702 to 2,609 s each on 16 vCPUs (AMD EPYC).", "r²SCAN+rVV10 elastic constants in VASP, 5 runs (97 to 104 atoms): 2,435 to 4,894 s each on 16 vCPUs (AMD EPYC, Intel Xeon).", "HSE06 levels in VASP, 4 runs (97 to 104 atoms): 321 to 539 s each on 16 vCPUs (AMD EPYC).", "r²SCAN optical spectrum in VASP, 4 runs (97 to 104 atoms): 926 to 1,414 s each on 16 vCPUs (AMD EPYC).", "r²SCAN+rVV10 elastic constants in VASP, with no result: 2,115 s on 16 vCPUs (AMD EPYC)."]}